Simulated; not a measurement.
{"formula": "Ba8PtGa2", "space_group": "C2/m", "property": "magnetic ground state among collinear orders", "method": {"name": "r²SCAN", "program": "dft", "known_error": "On metals with no moment on V to Ni or in an f shell in our tests, it told rightly whether a magnet has a net moment or is an antiferromagnet in 4 of 7, gave moments to 7 of 18 that have no magnetic order, and made weak magnets' moments several times too large. Its competing phases and elements may have used any of our builds. Put on one zero, their energies agreed within 0.13 meV per atom in nine of ten, but about one magnetic run in fifty ended in another state."}, "notes": ["The moments are spins alone, and a site's is that within a sphere whose radius is about 0.4 of its atom's shortest bond.", "A label such as Ba1 counts that element's sites, in the structure's order.", "The values leave out spin–orbit coupling."], "caution": "Some of these results are doubtful; see the notes after them.", "structure": {"cell": {"a": 21.134, "b": 5.633, "c": 7.937, "beta": 103.24}, "sites": [["Ba", "4i", 0.0916, 0, 0.4171], ["Ba", "4i", 0.1575, 0, 0.9638], ["Ba", "4i", 0.2826, 0, 0.6868], ["Ba", "4i", 0.4642, 0, 0.1917], ["Pt", "2a", 0, 0, 0], ["Ga", "4i", 0.3127, 0, 0.2808]], "relaxed_in": "r²SCAN", "starting_structure": "a calculated one from the Alexandria database"}, "values": {"magnetic_order": "antiferromagnetic", "kind_of_order_is_decided_in_this_method": true, "net_moment_μB_per_formula_unit": 0.0, "site_moments_μB": {"Ba1": [0.08, -0.08], "Ba4": [0.04, -0.04], "Ga": [0.09, -0.09]}, "list_of_orders": [{"order": "the ground state's order", "energy_meV_per_magnetic_atom": -21}, {"order": "weak moments", "energy_meV_per_magnetic_atom": -12.0}, {"order": "no moments", "energy_meV_per_magnetic_atom": 0}]}, "ground_state": {"method": "r²SCAN", "program": "dft", "energy_above_hull_meV_per_atom": 62}, "notes_on_the_results": {"notes": ["By their coarse meshes of k-points, the list's energies can be several meV off.", "Spins are opposed in all of the Ba1–Ga pairs at 3.94 Å and in none of the Ba1–Ba1 pairs at 4.37 Å. Only some starts reach its moments, and DFT often gives such a metal moments that the real one lacks, so this one's may not be real.", "This is the lowest state found from seven collinear starts. The list's distances and energies, per magnetic atom, are from rougher runs with fewer k-points, on the structure relaxed from parallel spins. With the two compared states relaxed and with the full k-points, this state lies 10.6 meV per magnetic atom below the state with weak moments. The atoms that count as magnetic here are 1/4 of the Ba and all of the Ga."]}}